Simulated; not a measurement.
{"formula": "SrCo2As2", "space_group": "I4/mmm", "property": "vacancy", "of": {"defect": "Sr vacancy", "charge": 0}, "method": {"name": "r²SCAN supercell, relaxed in a fixed cell", "program": "dft", "known_error": "In 25 pure metals the vacancy's energy was 0.3 eV from the measured one on average and up to 1.1 eV off; no alloy or metallic compound was checked, and of magnetic compounds only two oxides, whose O vacancies were 0.3 and 0.9 eV too high."}, "notes": ["It is in an antiferromagnetic supercell of 60 atoms that repeats every 11.3 Å.", "In the compound the chemical potential of Sr is at most its element's, and wherever it is lower, the vacancy costs less by as much.", "The remaining notes are on the crystal's structure and ground state.", "r²SCAN can give a metal moments that are too large, or that the real one lacks, and can choose the wrong order."], "caution": "The crystal's structure or ground state is in some doubt; see the notes after the results.", "structure": {"cell": {"a": 3.934, "c": 11.779}, "sites": [["Sr", "2a", 0, 0, 0], ["Co", "4d", 0, 0.5, 0.25], ["As", "4e", 0, 0, 0.3543]], "relaxed_in": "r²SCAN", "starting_structure": "a calculated one from the Materials Project"}, "values": {"formation_energy_with_its_atom_put_in_its_element_eV": 2.82, "the_same_with_no_atom_moved_eV": 2.96, "element_as": "fcc Sr (space group Fm-3m, ferromagnetic in r²SCAN, unlike the real metal; the moments lower that metal by about 8 meV per Sr atom)", "change_of_net_moment_muB": 0.0}, "ground_state": {"method": "r²SCAN", "program": "dft", "energy_above_hull_meV_per_atom": 0, "magnetic_order": "antiferromagnetic"}, "notes_on_the_results": {"notes": ["Relaxing moves the nearest atoms: 8 As by 0.01 Å outwards; 8 Co by 0.05 Å outwards.", "A learned potential (PET-OMat) gave DFT its first guess, and found no other low minimum by pushing the atoms around this vacancy.", "The remaining notes are on the crystal's structure and ground state.", "In its magnetic order, a distortion strains the crystal by up to 1.5%, which is averaged out in the structure that is given."]}, "run_times": {"this_property": ["The learned potential PET-OMat, relaxations of a supercell with a vacancy (59 atoms, 1 defect position): 24 s on 16 vCPUs (Intel Xeon).", "r²SCAN relaxation in a fixed cell, 2 runs (16 k-points, spin-polarised, 4 steps): 95 s (60 atoms) and 4.3 min (59 atoms) on 16 vCPUs (Intel Xeon).", "r²SCAN single point, 3 runs (spin-polarised): from 21 s (10 atoms, 750 k-points) to 13 min (59 atoms, 5×5×5 k-mesh) on 16 vCPUs, summing to 14 min.", "r²SCAN single point (10 atoms, 96 k-points, spin-polarised): 20 s on 4 vCPUs (Intel Xeon).", "Together these used 5.3 vCPU-hours.", "Its runs, timed or not, include those on the perfect crystal, but not any shared ones behind its element's energy."]}}